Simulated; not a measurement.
{"formula": "InPS4", "space_group": "I-4", "property": "an insulator's quasiparticle gap, as photoemission measures it", "method": {"name": "a repeat of G₀W₀, starting from the crystal as relaxed in r²SCAN", "program": "VASP 6.6.1", "settings": {"start": "r²SCAN"}, "as_run": ["G₀W₀ was repeated only on a coarser k-mesh and with the smaller bases, with no estimate of the repeat's own error. The corrections for finer meshes and for the largest basis are our DFT code's in both results, and are unchecked."], "by_quantity": ["band gap, least direct gap: G₀W₀ from r²SCAN"], "the_first_calculation_in_general": "One step of many-body perturbation theory corrects a starting functional's band edges for screened exchange and correlation. Excitons, phonons and spin–orbit coupling, which usually lower absorption edges, are left out. Started from r²SCAN it averaged 0.1 eV above 24 simple solids' measured gaps, and started from HSE06 0.3, scattering by 0.2. From r²SCAN, shallow filled d levels left gaps too narrow, by 1.4 eV in CuCl and 0.5 in ZnO, probably partly because our basis is incomplete. Our DFT code calculates the quasiparticle levels. Our own scripts extrapolate them in plane waves and k-points, interpolate the corrections onto the crystal's denser bands, and for heavy atoms may estimate spin–orbit coupling from its effect in r²SCAN."}, "notes": ["VASP repeated G₀W₀ from r²SCAN on the ground state's structure, with its own PAW files, on 16 k-points. VASP also repeated the runs that extrapolate the basis, up to a cutoff of 165 eV in the screening, on a coarse mesh. The corrections for finer meshes and higher cutoffs are our DFT code's."], "caution": "Some of these results are doubtful; see the notes after them.", "values": {"band_gap_by_G₀W₀_from_r²SCAN_in_eV": 3.98, "least_direct_gap_by_G₀W₀_from_r²SCAN_in_eV": 4.15, "excess_of_the_least_direct_gap_over_the_band_gap_by_G₀W₀_from_r²SCAN_in_eV": 0.17}, "structure": {"cell": {"a": 5.757, "c": 9.043}, "sites": [["In", "2a", 0, 0, 0], ["P", "2c", 0, 0.5, 0.25], ["S", "8g", 0.1953, 0.2688, 0.3693]], "relaxed_in": "r²SCAN", "starting_structure": "a measured one from the Crystallography Open Database"}, "notes_on_the_results": {"notes": ["Band gap by G₀W₀: 3.98 eV with VASP's runs in place of those of our DFT code, against 3.95 from our DFT code alone. The least direct gap is 4.15 eV, against 4.12.", "G₀W₀ was repeated only on a coarser k-mesh and with the smaller bases, with no estimate of the repeat's own error. The corrections for finer meshes and for the largest basis are our DFT code's in both results, and are unchecked."]}, "run_times": {"this_calculation": ["VASP, G₀W₀@r²SCAN quasiparticle energies with their ground state, 4 runs (6 atoms): from 76 s (4 k-points, 368 bands, 100 eV screening cutoff) to 2.7 min (16 k-points, 368 bands, 100 eV screening cutoff) on 16 vCPUs, summing to 7.8 min."]}}